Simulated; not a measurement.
{"formula": "Zr3Ru2RhGa3", "space_group": "P-62m", "property": "relaxed structure and formation energy", "method": {"name": "r²SCAN", "program": "dft", "known_error": "On alloys and other crystals with few anions or none in our tests, it missed measured formation enthalpies by 0.05 eV per atom and volumes by 1.5% on average. Its competing phases and elements may have used any of our builds. Put on one zero, their energies agreed within 0.13 meV per atom in nine of ten, but about one magnetic run in fifty ended in another state."}, "notes": ["A learned potential took the relaxation's first steps, and DFT finished it. No distortion of lower symmetry was looked for, except any that an order of spins or orbitals brings, so the crystal may be unstable against one.", "The hull is built from a list of measured and predicted phases of these elements, in the same method. Most of those were relaxed by a learned potential and then loosely by DFT, which in a few left the potential's cell as it was.", "In our tests the cohesive energies of 22 transition metals missed by 0.4 eV per atom on average, and a compound carries its elements' errors in proportion.", "The states at the Fermi level are averaged over about 0.1 eV.", "Our list of phases has no other structure of this formula, so none was compared."], "structure": {"cell": {"a": 7.234, "c": 3.346}, "sites": [["Zr", "3f", 0.3998, 0, 0], ["Ru", "2d", "1/3", "2/3", 0.5], ["Rh", "1a", 0, 0, 0], ["Ga", "3g", 0.7315, 0, 0.5]], "relaxed_in": "r²SCAN", "before_relaxation": {"source": "a calculated one from the Open Quantum Materials Database", "space_group": "P-62m", "cell": {"a": 7.313, "c": 3.328}, "sites": [["Zr", "3f", 0.3948, 0, 0], ["Ru", "2d", "1/3", "2/3", 0.5], ["Rh", "1a", 0, 0, 0], ["Ga", "3g", 0.7267, 0, 0.5]]}}, "values": {"formation_energy_eV_per_atom": -0.731, "energy_above_hull_meV_per_atom": 41, "cohesive_energy_eV_per_atom": 5.58, "band_gap_eV": 0.0, "states_at_fermi_level_per_eV_per_atom": 0.67, "unenhanced_sommerfeld_coefficient_mJ_per_K2_per_mol_of_atoms": 1.58, "density_g_per_cm3": 8.63, "volume_Å3_per_atom": 16.85, "magnetic_order": "none", "dimensions_of_bonding": 3, "is_polar": false, "nearest_neighbours_Å": {"Rh–Ga": 2.56, "Ru–Ga": 2.68, "Zr–Ru": 2.77}, "neighbours": {"Zr": "4 Ru at 2.77 Å, 1 Rh at 2.89 Å, 6 Ga (2 at 2.93 and 4 at 3.05 Å) and 2 Zr at 3.35 Å", "Ru": "3 Ga at 2.68 Å and 6 Zr at 2.77 Å", "Rh": "6 Ga at 2.56 Å and 3 Zr at 2.89 Å", "Ga": "2 Rh at 2.56 Å, 2 Ru at 2.68 Å and 6 Zr (2 at 2.93 and 4 at 3.05 Å)"}, "shortest_distances_of_other_pairs_Å": {"Ru–Ru": 3.35, "Rh–Rh": 3.35, "Ga–Ga": 3.35}, "lowest_mixture_of_other_formulas": [{"formula": "ZrRuGa", "space_group": "P-62m", "share_of_atoms": 0.667, "formation_energy_eV_per_atom": -0.709, "structure_is_by_analogy": true}, {"formula": "ZrRhGa", "space_group": "P-62m", "share_of_atoms": 0.333, "formation_energy_eV_per_atom": -0.9, "structure_is_from": "the Materials Project"}], "energy_above_that_mixture_meV_per_atom": 41}, "notes_on_the_results": {"notes": ["The formation energy is relative to ω-Zr (lower in r²SCAN than its usual form), hcp Ru, fcc Rh and α-Ga.", "No lower state came from starting with parallel spins."]}, "run_times": {"relaxation_and_ground_state": ["The learned potential PET-MAD, first guess at the structure, which DFT may not use (9 atoms): 8 s on 4 vCPUs (Intel Xeon).", "r²SCAN single point, 5 runs (9 atoms): from 9 s (275 k-points, light settings) to 17 s (735 k-points) on 4 vCPUs (AMD EPYC), summing to 71 s.", "r²SCAN relaxation (9 atoms, 275 k-points, 5 steps): 18 s on 4 vCPUs (AMD EPYC).", "r²SCAN relaxation (9 atoms, 735 k-points, 5 steps): 16 s on 16 vCPUs (AMD EPYC).", "r²SCAN single point with band energies (9 atoms, 432 k-points, bands at 144 k-points): 11 s on 16 vCPUs (AMD EPYC).", "Together these used 14 vCPU-minutes."]}}